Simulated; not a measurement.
{"formula": "Cu6Zn3As4S12", "space_group": "R3", "property": "self-trapping of a carrier as a small polaron", "of": {"carrier": "hole"}, "method": {"name": "r²SCAN supercell at one k-point, searched from several distortions in PBEsol, with the carrier's self-interaction avoided by taking its energy from an orbital of the distorted, neutral cell and its forces from a run with a twentieth of it", "program": "VASP 6.6.1, with our DFT code for the permittivities", "known_error": "In 34 cases in oxides and halides, of which only three were free holes, it agreed with measurement on whether a carrier traps itself."}, "notes": ["Only a few of the crystal's bonds and sites were distorted, so a trap elsewhere isn't ruled out.", "The remaining notes are on the crystal's structure and ground state.", "r²SCAN puts Cu's and Ag's filled d levels too high, so such a compound's gap is typically 0.6 to 1.1 eV too narrow, and can close."], "structure": {"cell": {"a": 13.43, "c": 9.141}, "sites": [["Cu", "9b", 0.037, 0.592, 0], ["Cu", "9b", 0.0526, 0.1674, 0.6776], ["Zn", "9b", 0.1067, 0.3584, 0.9963], ["As", "3a", 0, 0, 0.3121], ["As", "9b", 0.1629, 0.1168, 0.9969], ["S", "9b", 0.0311, 0.5977, 0.7501], ["S", "9b", 0.0453, 0.1694, 0.4274], ["S", "9b", 0.1052, 0.3551, 0.7393], ["S", "9b", 0.1921, 0.1317, 0.7541]], "relaxed_in": "r²SCAN", "starting_structure": "a calculated one from the Materials Cloud three-dimensional crystals database, as copied in the data set Massive Atomic Diversity"}, "values": {"trapping_energy_eV": 0.0}, "ground_state": {"method": "r²SCAN", "program": "our DFT code", "energy_above_hull_meV_per_atom": 32, "magnetic_order": "none"}, "notes_on_the_results": {"notes": ["The supercell has 50 atoms, and its images lie 9.9 Å apart. In that cell, at one mean-value k-point, away from Γ, VASP relaxed eight starting distortions with PBEsol, in which none bound the hole, and then the likeliest of them with r²SCAN. In r²SCAN, at that k-point, the undistorted cell's highest filled orbital is 60% on Cu and 34% on S, counting only what lies within spheres about the atoms.", "No self-trapped hole was found. From the likeliest starting structure it spread too far to count as localised in both functionals, even when the forces that it exerts on the atoms were artificially increased. So the trapping energy is given as 0. A large polaron, wider than the cell, isn't ruled out.", "A starting distortion around a single atom was calculated for Cu, S and As, and for no other element. A lower state may have been missed, since the starting structures covered two of the four sites of S."]}, "run_times": {"this_property": ["Our DFT code, r²SCAN single point (25 atoms, 3×3×3 k-mesh): 21 s on 4 vCPUs (AMD EPYC).", "Our DFT code, r²SCAN DFPT Γ-point phonons, permittivity and Born charges with their ground state (25 atoms, 4×4×4 k-mesh, further k-points of its own for the field's response): 6.5 min on 16 vCPUs (AMD EPYC)."]}}